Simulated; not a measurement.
{"formula": "Ba6AsP3", "space_group": "R3", "property": "second-order optical susceptibility", "method": {"name": "r²SCAN perturbation theory to third order, for the electrons at low frequency with the ions held, on the structure from r²SCAN+rVV10", "program": "The DFT code, with our own scripts for the figures over directions", "known_error": "In our tests on CdTe, ZnGeP₂, GaAs and ZnO, whose gaps in r²SCAN are under 1.5 eV, the largest entries were 1.2, 1.2, 1.35 and 3.2 times those measured with infrared light (ZnO's by Zu et al., arXiv:2304.14532), and a smaller entry was far rougher."}, "notes": ["The response has local fields but no excitons, and keeps r²SCAN's own gap, which is about 1.2 eV on its k-mesh, though a mesh can miss the band edges.", "d is half of χ⁽²⁾, in Voigt's notation with x along a and z along c. Symmetry, and Kleinman's at low frequency, gives the entries that aren't listed, and all change sign in the inverted crystal.", "A powder's d is Kurtz and Perry's root mean square over orientations, which ignores phase matching. The largest d is a size, without its sign."], "caution": "The crystal's structure or ground state is in some doubt; see the notes after the results.", "values": {"powder_d_pm_per_V": 3.27, "largest_d_with_pump_and_harmonic_polarised_alike_pm_per_V": 4.54, "light_polarised_for_that_d": "along c", "d_pm_per_V": {"d33": -4.54, "d31": -1.92, "d22": -1.49, "d11": -0.65}, "refractive_indices_for_light_polarised": {"across c": 2.522, "along c": 2.69}, "miller_ratio_pm_per_V": 0.018}, "structure": {"cell": {"a": 8.194, "c": 21.343}, "sites": [["Ba", "9b", 0.0035, 0.7058, 0], ["Ba", "9b", 0.0102, 0.2955, 0.5011], ["As", "3a", 0, 0, 0.1093], ["P", "3a", 0, 0, 0.396], ["P", "3a", 0, 0, 0.6068], ["P", "3a", 0, 0, 0.8975]], "relaxed_in": "r²SCAN+rVV10", "starting_structure": "a calculated one from the Alexandria database"}, "ground_state": {"method": "r²SCAN+rVV10", "program": "dft", "energy_above_hull_meV_per_atom": 70, "magnetic_order": "none"}, "notes_on_the_results": {"notes": ["Miller's ratio is the powder's d over the cube of the mean linear susceptibility. The run bounds its own numerical error at 0.03 pm/V in an entry of d.", "The remaining notes are on the crystal's structure and ground state.", "At its size, the gap in r²SCAN+rVV10 is typically 20 to 40% too narrow, by our tests, and can be under half the real one."]}, "run_times": {"this_property": ["r²SCAN DFPT Raman tensors and χ⁽²⁾ with their ground state (10 atoms, 3×3×3 k-mesh, 5×5×5 k-mesh for the density and further k-points of its own for the field's response): 3.8 min on 16 vCPUs (Intel Xeon)."]}}